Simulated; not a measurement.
{"formula": "TlCu2SnCl8", "space_group": "P-1", "property": "effective masses", "method": {"name": "r²SCAN+rVV10 without spin–orbit coupling or phonons, as the bare bands' conductivity masses, averaged over each edge's carriers at 300 K", "program": "The DFT code and BoltzTraP2 26.3.1"}, "notes": ["A carrier's mass is the harmonic mean over directions.", "The distance to the next band is the least at one k-point, among the states within 0.1 eV of the edge.", "The moments are held in their order, which a real crystal may have lost at 300 K. Another order, even of nearly the same energy, can halve or double a heavy mass.", "Values are capped at 50 mₑ. A heavier mass is only rough, and the interpolation's noise can make it far too light.", "The remaining notes are on the crystal's structure and ground state.", "r²SCAN binds monovalent Cu in halides too weakly against divalent Cu and the metal, by 0.3 to 0.5 eV for each Cu atom in our tests against measurement. So it makes the real CuCl, CuBr and CuI unstable, and halides with less Cu too stable.", "Without a U, the gap in r²SCAN+rVV10 of a compound with moments on an open d shell can be several times too narrow.", "r²SCAN+rVV10 can choose the wrong magnetic order, or give one to a crystal that really has none."], "caution": "Some of these results are doubtful; see the notes after them.", "values": {"electron_mass_mₑ": 14, "electron_masses_by_direction_mₑ": {"along b": 5.2, "at 6° from the normal to the ab plane": "over 50", "at 8° from a": "over 50"}, "electron_density_of_states_mass_mₑ": 13, "effective_density_of_conduction_states_at_300_K_per_cm3": 1.2e+21, "distance_to_the_next_conduction_band_of_its_spin_eV": 1.49, "hole_mass_mₑ": 5.9, "hole_masses_by_direction_mₑ": {"at 20° from the normal to the bc plane": 2.7, "at 13° from [101]": 7.5, "normal to the ac plane": "over 50"}, "hole_density_of_states_mass_mₑ": 5.3, "effective_density_of_valence_states_at_300_K_per_cm3": 3e+20, "distance_to_the_next_valence_band_of_its_spin_eV": 0.26}, "structure": {"cell": {"a": 6.064, "b": 6.462, "c": 8.274, "alpha": 73.42, "beta": 80.11, "gamma": 84.78}, "sites": [["Tl", "1a", 0, 0, 0], ["Cu", "2i", 0.4779, 0.5243, 0.8168], ["Sn", "1g", 0, 0.5, 0.5], ["Cl", "2i", 0.0872, 0.5214, 0.7803], ["Cl", "2i", 0.1659, 0.8391, 0.3595], ["Cl", "2i", 0.3623, 0.301, 0.4485], ["Cl", "2i", 0.5115, 0.7674, 0.9639]], "relaxed_in": "r²SCAN+rVV10", "starting_structure": "a calculated one from the Alexandria database"}, "ground_state": {"method": "r²SCAN+rVV10", "program": "dft", "energy_above_hull_meV_per_atom": 35, "magnetic_order": "antiferromagnetic"}, "notes_on_the_results": {"notes": ["Electrons: 5.17 mₑ along b, 73 at 6° from the normal to the ab plane and 180 at 8° from a, with a harmonic mean of 14.1. Their density-of-states mass, with all bands and valleys, is 13.4 mₑ. At the edge's own wavevector, the next band of its spin lies 1.55 eV higher. Among the states within 0.1 eV of the edge, that vertical distance falls to about 1.49 eV.", "Holes: 2.66 mₑ at 20° from the normal to the bc plane, 7.45 at 13° from [101] and 1500 normal to the ac plane, with a harmonic mean of 5.87. Their density-of-states mass, with all bands and valleys, is 5.26 mₑ. At the edge's own wavevector, the next band of its spin lies 0.36 eV lower. Among the states within 0.1 eV of the edge, that vertical distance falls to about 0.26 eV.", "The gap of these bands, 0.42 eV, is well under HSE06's, 1.02, but HSE06 can overstate the gaps of such compounds, so either may be the nearer.", "The magnetic cell is twice as large as the crystal's primitive cell. That folds the bands, so the next band can be the same one, brought from another wavevector."], "on_the_method": {"known_error": "We have no test on magnets or on bands as narrow as its electrons' and holes', whose masses depend strongly on the functional, and whose real carriers often hop as small polarons."}}, "run_times": {"this_property": ["r²SCAN+rVV10 single point with band energies, 5 runs (24 atoms, 72 k-points, spin-polarised): from 62 s (bands at 1 k-point) to 5.2 min (bands at 320 k-points) on 16 vCPUs (Intel Xeon), summing to 13 min.", "BoltzTraP2, band interpolation and Boltzmann transport (24 atoms, 8 bands, 310 irreducible k-points): 4 s on 4 vCPUs (AMD EPYC).", "Together these used 3.4 vCPU-hours."]}}